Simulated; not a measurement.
{"material": "amorphous Ti₀.₉Al₀.₁O₁.₉₅ on 4H-SiC", "family": "amorphous insulators on GaN and silicon carbide", "design": {"channel": "4H-SiC", "host": "Ti", "guest": "Al", "share": 0.1, "nitrogen": 0}, "what": "one cell of amorphous Ti₀.₉Al₀.₁O₁.₉₅", "formula": "Al4Ti32O70", "method": "Quenched from the melt with the learned potential PET-MAD, which also gave the vibrations, and relaxed with its cell in r²SCAN (our DFT code). The gap with vibrations is from one snapshot, so its difference from the gap at rest is noisy. A gap is at Γ. It passes over one filled level for every 20 anions, and up to as many empty ones that are spread over fewer than ten atoms. The number of empty levels that are passed over is 0 in r²SCAN, 0 in HSE06, and in dielectric-dependent PBE0 0 at rest and 1 in the snapshot. So those four gaps may not all end on the same level. With no empty level passed over in each, and the same filled ones, the gaps would be 3.33, 4.56, 5.13 and 4.72 eV. Our DFT code is version 0.2.0, and VASP is version 6.6.1, in our patched build r10. PET-MAD gives forces in two ways, as the gradient of its energy and by a quicker direct prediction, which needn't agree with it. This cell was quenched with the gradient, and the glasses in the method's own check against measurements with the direct forces. The optical permittivity is from r²SCAN in VASP.", "check_against_measurements": {"summary": "Barriers for holes were compared with 18 photoemission values from three groups, mostly of simple oxides on GaN. A change of insulator within one group's values was 0.63 eV off, against 1.03 eV for predicting no change, but among the metal oxides alone it was hardly better than predicting no change. Barriers for electrons failed the same check (1.6 eV off, no better than no change), and oxynitrides, the interface's own dipole and the other properties are unchecked.", "properties": {"barrier for holes": {"bar": "missed, with an error in a change of 0.63 eV, where 0.5 was allowed and predicting no change gives 1.03", "least_change_taken_as_resolved": "0.65 eV"}}, "failed": {"barrier for electrons": "an error in a change of 1.63 eV, against a bar of 0.50 and 1.60 for predicting no change"}}, "known_limit": "Against 12 measured cases on GaN and SiC, ten of this method's conduction edges were within about 0.8 eV, as often high as low. MgO's was about 3 eV too low, and that of an oxide of Al and Ti 1.5 eV too high. So a change in the barrier for electrons between insulators was no better than predicting none.", "caveats": ["By our own rule, a cell is partly crystallised if its cations' strongest Bragg peak is over half a perfect crystal's. Glassy ones have 0.15 to 0.4 of it, and some lie between.", "The hybrid's gaps of these glasses can miss those of real films by about 2 eV either way. Silica's is 9.9 eV against a measured 8.9 (Afanas'ev and Stesmans, 2000), and MgO's barriers on GaN are 2.3 eV for holes and 0.1 for electrons, against a measured 1.2 and 2.8 (Supardan and colleagues, 2019)."], "quench_ps": 14.4, "partly_crystallised": false, "density_g_cm3": 3.2, "optical_permittivity_zz": 4.34, "gap_ev": {"r2scan": 3.325, "hse06": 4.557, "dielectric_dependent_pbe0": 5.133, "dielectric_dependent_pbe0_with_vibrations": 4.782}, "cations": {"Al": {"anions_around": 4.25, "median_bond_angstrom": 1.785}, "Ti": {"anions_around": 5.094, "median_bond_angstrom": 1.891}}, "largest_force_left_ev_angstrom": 0.041, "structure_from_learned_potential": {"lattice_angstrom": [[11.287, 0.0, 0.0], [0.0, 11.287, 0.0], [0.0, 0.0, 11.287]], "sites_fractional": [["O", 0.2662, 0.003, 0.6342], ["O", 0.6882, 0.7164, 0.6062], ["O", 0.4228, 0.5458, 0.9754], ["O", 0.869, 0.3721, 0.1871], ["O", 0.1109, 0.9847, 0.3119], ["O", 0.3088, 0.8794, 0.4176], ["Ti", 0.3403, 0.8546, 0.1093], ["Ti", 0.2088, 0.8536, 0.6251], ["Ti", 0.5349, 0.7777, 0.6648], ["O", 0.3816, 0.611, 0.4063], ["Ti", 0.3203, 0.1432, 0.6927], ["O", 0.7027, 0.956, 0.2531], ["O", 0.7019, 0.8009, 0.9867], ["Ti", 0.1214, 0.6609, 0.1788], ["Ti", 0.7184, 0.0602, 0.3825], ["O", 0.2057, 0.5373, 0.114], ["Ti", 0.3923, 0.0007, 0.336], ["O", 0.4645, 0.4434, 0.2041], ["O", 0.0602, 0.3525, 0.0291], ["O", 0.2407, 0.7717, 0.212], ["Ti", 0.8104, 0.0898, 0.682], ["Ti", 0.0184, 0.0485, 0.4601], ["Ti", 0.4813, 0.7527, 0.3803], ["O", 0.9718, 0.6121, 0.639], ["O", 0.7375, 0.4589, 0.3588], ["O", 0.276, 0.3813, 0.3827], ["Ti", 0.7223, 0.6236, 0.481], ["O", 0.3282, 0.0027, 0.1712], ["O", 0.3555, 0.7669, 0.6607], ["O", 0.939, 0.0548, 0.6092], ["Al", 0.5859, 0.2502, 0.7024], ["O", 0.4692, 0.2922, 0.9892], ["O", 0.2805, 0.52, 0.693], ["O", 0.6433, 0.5589, 0.0387], ["Ti", 0.6051, 0.2076, 0.9795], ["O", 0.4944, 0.6014, 0.6045], ["Ti", 0.846, 0.859, 0.8983], ["O", 0.7034, 0.2152, 0.356], ["O", 0.8304, 0.9763, 0.0318], ["Al", 0.1747, 0.4053, 0.7062], ["O", 0.8742, 0.2176, 0.7727], ["O", 0.3023, 0.1332, 0.342], ["O", 0.8849, 0.2063, 0.0086], ["Ti", 0.0445, 0.5933, 0.4987], ["Ti", 0.5174, 0.434, 0.0551], ["Ti", 0.979, 0.0707, 0.9863], ["Al", 0.5478, 0.0084, 0.5705], ["O", 0.7051, 0.0287, 0.5514], ["O", 0.7017, 0.2521, 0.5976], ["O", 0.8761, 0.4518, 0.9346], ["Ti", 0.1136, 0.7846, 0.9141], ["O", 0.0252, 0.4655, 0.3573], ["Ti", 0.1552, 0.8423, 0.367], ["Ti", 0.1245, 0.3388, 0.4175], ["O", 0.5643, 0.6781, 0.8072], ["O", 0.0485, 0.7364, 0.0674], ["O", 0.0283, 0.4213, 0.7742], ["O", 0.078, 0.1969, 0.4777], ["O", 0.8532, 0.5886, 0.1621], ["O", 0.526, 0.0496, 0.4133], ["O", 0.6941, 0.4835, 0.565], ["O", 0.4673, 0.8514, 0.2559], ["Ti", 0.7913, 0.4681, 0.0649], ["Ti", 0.6151, 0.5334, 0.7025], ["O", 0.6716, 0.3429, 0.053], ["O", 0.881, 0.0521, 0.382], ["O", 0.471, 0.7903, 0.0326], ["O", 0.051, 0.0966, 0.1208], ["O", 0.5978, 0.0643, 0.0564], ["O", 0.0837, 0.8946, 0.5103], ["Ti", 0.8759, 0.5096, 0.2992], ["Ti", 0.4121, 0.4534, 0.3557], ["O", 0.7662, 0.5501, 0.7704], ["O", 0.3208, 0.1407, 0.8481], ["O", 0.4822, 0.1481, 0.6378], ["O", 0.5203, 0.847, 0.5054], ["O", 0.5456, 0.9256, 0.7081], ["O", 0.1007, 0.2617, 0.2627], ["Ti", 0.6876, 0.9406, 0.0973], ["O", 0.2563, 0.208, 0.0857], ["O", 0.6406, 0.1782, 0.829], ["Ti", 0.2574, 0.5177, 0.9606], ["O", 0.2369, 0.3781, 0.8769], ["Ti", 0.9619, 0.3023, 0.874], ["O", 0.2347, 0.2701, 0.6568], ["O", 0.1324, 0.8245, 0.7541], ["O", 0.6197, 0.6757, 0.3651], ["O", 0.0025, 0.9218, 0.9153], ["O", 0.5147, 0.3691, 0.4459], ["Ti", 0.9185, 0.5674, 0.7877], ["Ti", 0.6705, 0.3385, 0.4598], ["Ti", 0.2047, 0.1299, 0.2091], ["Ti", 0.3311, 0.6199, 0.5889], ["O", 0.8003, 0.9566, 0.784], ["Al", 0.2277, 0.2298, 0.9344], ["O", 0.1819, 0.6903, 0.5294], ["O", 0.1748, 0.6306, 0.89], ["O", 0.0797, 0.174, 0.8907], ["O", 0.2394, 0.8573, 0.9839], ["O", 0.8781, 0.6254, 0.4301], ["O", 0.1125, 0.4477, 0.5521], ["Ti", 0.9901, 0.2731, 0.1369], ["O", 0.9245, 0.7147, 0.8626], ["Ti", 0.5739, 0.6916, 0.966], ["O", 0.5536, 0.396, 0.7456], ["O", 0.0671, 0.6982, 0.3321]]}, "structure_after_r2scan": {"lattice_angstrom": [[11.379, 0.066, 0.186], [0.066, 10.938, 0.159], [0.186, 0.159, 11.514]], "sites_fractional": [["O", 0.2765, 0.9976, 0.627], ["O", 0.6797, 0.7078, 0.6038], ["O", 0.3892, 0.5082, 0.9781], ["O", 0.8655, 0.3742, 0.1824], ["O", 0.1297, 0.0063, 0.3231], ["O", 0.3336, 0.8958, 0.4003], ["Ti", 0.3347, 0.8405, 0.1118], ["Ti", 0.2041, 0.8509, 0.6397], ["Ti", 0.5259, 0.7747, 0.6649], ["O", 0.3934, 0.6143, 0.4066], ["Ti", 0.3245, 0.1371, 0.6872], ["O", 0.7217, 0.9469, 0.2615], ["O", 0.7018, 0.8048, 0.994], ["Ti", 0.1203, 0.6465, 0.2047], ["Ti", 0.7353, 0.0506, 0.3884], ["O", 0.2213, 0.5379, 0.138], ["Ti", 0.4168, 0.0119, 0.3136], ["O", 0.4643, 0.4362, 0.2046], ["O", 0.075, 0.3882, 0.0286], ["O", 0.246, 0.7667, 0.2294], ["Ti", 0.8067, 0.0956, 0.6791], ["Ti", 0.0266, 0.0647, 0.461], ["Ti", 0.4908, 0.7593, 0.3742], ["O", 0.9698, 0.648, 0.6459], ["O", 0.7495, 0.4539, 0.3694], ["O", 0.2741, 0.3944, 0.3908], ["Ti", 0.7243, 0.618, 0.4817], ["O", 0.3258, 0.9956, 0.1618], ["O", 0.3514, 0.762, 0.6649], ["O", 0.9378, 0.0784, 0.6052], ["Al", 0.5857, 0.2398, 0.7114], ["O", 0.4638, 0.2708, 0.9903], ["O", 0.2527, 0.513, 0.6595], ["O", 0.6248, 0.5443, 0.0187], ["Ti", 0.5989, 0.1894, 0.9822], ["O", 0.4876, 0.5881, 0.6171], ["Ti", 0.8463, 0.8653, 0.9056], ["O", 0.7202, 0.2122, 0.3682], ["O", 0.8186, 0.992, 0.0315], ["Al", 0.1796, 0.3931, 0.7289], ["O", 0.8665, 0.2164, 0.783], ["O", 0.3295, 0.1534, 0.3109], ["O", 0.8967, 0.2244, 0.0166], ["Ti", 0.0302, 0.6368, 0.4998], ["Ti", 0.4995, 0.4227, 0.0496], ["Ti", 0.9774, 0.0738, 0.0032], ["Al", 0.5503, 0.0066, 0.5618], ["O", 0.7099, 0.0161, 0.5492], ["O", 0.7066, 0.2396, 0.6097], ["O", 0.8704, 0.4506, 0.9328], ["Ti", 0.1054, 0.7709, 0.9318], ["O", 0.0319, 0.5013, 0.2781], ["Ti", 0.1738, 0.8546, 0.3776], ["Ti", 0.1185, 0.3656, 0.3893], ["O", 0.5639, 0.6786, 0.8071], ["O", 0.0461, 0.7151, 0.0902], ["O", 0.0268, 0.423, 0.7669], ["O", 0.0743, 0.2248, 0.4627], ["O", 0.8047, 0.5893, 0.1526], ["O", 0.5385, 0.0507, 0.4065], ["O", 0.6944, 0.4746, 0.5713], ["O", 0.4925, 0.8572, 0.2428], ["Ti", 0.7759, 0.453, 0.0589], ["Ti", 0.618, 0.531, 0.707], ["O", 0.6663, 0.3238, 0.0499], ["O", 0.8961, 0.0437, 0.3836], ["O", 0.4611, 0.7638, 0.0336], ["O", 0.0503, 0.1031, 0.1295], ["O", 0.5844, 0.054, 0.0823], ["O", 0.0938, 0.9132, 0.5188], ["Ti", 0.8681, 0.5219, 0.2787], ["Ti", 0.4178, 0.451, 0.3543], ["O", 0.7712, 0.5546, 0.7655], ["O", 0.3231, 0.1182, 0.8398], ["O", 0.4859, 0.1507, 0.6315], ["O", 0.5221, 0.8423, 0.5053], ["O", 0.54, 0.9258, 0.7022], ["O", 0.1133, 0.2759, 0.2489], ["Ti", 0.688, 0.9357, 0.1139], ["O", 0.2507, 0.2072, 0.0709], ["O", 0.6341, 0.156, 0.833], ["Ti", 0.2221, 0.4906, 0.9855], ["O", 0.2367, 0.3636, 0.8697], ["Ti", 0.9547, 0.3012, 0.8697], ["O", 0.224, 0.2598, 0.6597], ["O", 0.1326, 0.8231, 0.7736], ["O", 0.6266, 0.6736, 0.3672], ["O", 0.0003, 0.9182, 0.939], ["O", 0.522, 0.3672, 0.4426], ["Ti", 0.92, 0.5754, 0.7859], ["Ti", 0.6763, 0.3346, 0.4663], ["Ti", 0.2153, 0.1314, 0.2041], ["Ti", 0.3334, 0.6191, 0.5792], ["O", 0.8087, 0.9544, 0.7833], ["Al", 0.2302, 0.2102, 0.9222], ["O", 0.1923, 0.7144, 0.5247], ["O", 0.1571, 0.6101, 0.9013], ["O", 0.077, 0.172, 0.8959], ["O", 0.2318, 0.8402, 0.9955], ["O", 0.8772, 0.632, 0.4223], ["O", 0.0672, 0.4796, 0.4991], ["Ti", 0.0042, 0.2946, 0.1322], ["O", 0.9233, 0.7144, 0.8771], ["Ti", 0.5821, 0.6967, 0.9615], ["O", 0.5595, 0.389, 0.7571], ["O", 0.0664, 0.7298, 0.3502]]}, "run_times": ["r²SCAN and HSE06 on the channel's crystal in our DFT code (8 atoms): 8 s on 16 vCPUs (Intel Xeon).", "melt and quench of the insulator on the channel with PET-MAD, 10 runs (283 atoms): 729 to 1,799 s each on 16 vCPUs (AMD EPYC, Intel Xeon).", "r²SCAN relaxation of the stack in our DFT code, 10 runs (379 atoms): 219 to 431 s each on 16 vCPUs (AMD EPYC, Intel Xeon).", "melt, quench and vibrations of the glass with PET-MAD, on its energy's gradient, 6 runs (106 atoms): 1,972 to 2,192 s each on 4 vCPUs (Intel Xeon).", "r²SCAN relaxation of the glass in our DFT code, 6 runs (106 atoms): 150 to 600 s each on 16 vCPUs (AMD EPYC).", "levels of the glass in our DFT code, once with HSE06 and twice with dielectric-dependent PBE0, 6 runs (106 atoms): 259 to 404 s each on 16 vCPUs (AMD EPYC)."]}